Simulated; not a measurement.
{"step": "Mo(CH2CHCH2)Cp(CO)2* + O* → Mo(CH2CHCH2)(CO)2* + cyclo[CH(O)CHCHCHCH]*", "covered_by": "O*, 16 in the cell, or 9.1 a nm²", "abbreviations": {"Cp": "cyclopentadienyl, C5H5"}, "face": "Mo(110)", "about": "Part of a network of reactions for the thermal atomic layer deposition of Mo on itself. The slab was cut from the crystal at rev-vdW-DF2's lattice (a = 3.149 Å), and is 6.7 Å thick, with its lowest 50% of atoms held. In rev-vdW-DF2's tests of this slab with Cl, CO and an adatom, a finer k-mesh than the energies' moved an energy of adsorption by up to 0.03 eV (1.5%), a wider cell (where the site was the same) by 0.02 eV (0.8%), and more held layers by 0.02 eV (0.9%), where the percentages are of those energies' mean size. ", "method": "Plane-wave PAW DFT in our DFT code. rev-vdW-DF2 made the structures and vibrations, from starts that learned potentials proposed, and r²SCAN+rVV10, optB88-vdW and RPBE are single points on those structures. optB88-vdW is close kin to rev-vdW-DF2, so their agreement shows little. RPBE has no dispersion, so it binds large fragments too weakly, to the slab and to each other. A star marks what is adsorbed. Energies are electronic, with no zero-point energy unless they say so. PET-MAD ran with D3 dispersion. The slab is Mo100, with its lowest 50 atoms held, in a cell of 1.75 nm² by 25 Å, with a dipole correction. Its k-mesh is 2×2 shifted for structures and 3×3 for energies, which are extrapolated from a Gaussian smearing of 0.2 eV. Each energy had a search for lower electronic states. rev-vdW-DF2's also tested for a magnet, and the other methods have spin only where it found one. In a bond or a structure the slab's atoms are marked (s) and the layer's (l), and z is from the slab's highest atom under the layer alone. Atoms count as bonded within 1.22 times the sum of their covalent radii plus 0.1 Å, and hollows of different stacking aren't told apart. Wavenumbers are with the slab held still, so by the reduced mass the stretch of a bond to one of its atoms is too low, by up to about half where that atom is much the lighter. The layer is held still too, so the stretch of a heavy atom's bond to one of its light atoms can be several times too low. The layer's copies are spectators, and whatever the equation names is added to them. Every structure has that same count, which stay whole on the slab but are arranged anew, and its energy is taken against the layer alone, as its own search arranged it, which needn't be the lowest way. What is added can squeeze the spectators into the rest of a small cell, which can cost more than on a wide face at this coverage. Only a metal atom that is added, bare or in a complex, may bond to spectators, and not if one of its ligands is their like. Any other bond to one counts as another species, and so as another step. Whether such a layer would form, or last at a process's temperature, isn't tested here. Each reactant and product is at its lowest found, in a cell of its own with the whole layer. But Mo(CH2CHCH2)Cp(CO)2* was sought by landing the free molecule, so a lower form may lie behind a barrier. A path may pass through such a form, and the values still count from the given one.", "the_layer_alone_in_rev-vdW-DF2": {"copies_by_their_bonds": {"O to 3 Mo": 15, "O to 4 Mo": 1}}, "search": "The learned potential PET-MAD began 32 scans, tried tops in 80 further arrangements of the spectators, and refined the lowest. DFT tried 1 of its lowest paths, and a lower one may exist. Moves between sites, of the spectators too, are taken to be faster than the step.", "known_errors": ["Against 15 barriers of small molecules on Ru, Rh, Ir and NiAl, derived from measurements (three are those of functionals that match molecular beams, one of them RPBE), the mean absolute error was 0.41 eV (46% of the mean size) in rev-vdW-DF2, 0.50 (55%) in r²SCAN+rVV10, 0.35 (39%) in optB88-vdW and 0.16 (18%) in RPBE. On average rev-vdW-DF2 put the 7 from the gas 0.56 eV (77%) too low, the 5 splittings on the surface 0.29 eV (31%) too low and the 3 recombinations 0.28 eV (22%) too high. In rev-vdW-DF2, 29 differences between them of over 0.2 eV (0.87 on average) were 58% off, and 86% had the right sign. So rev-vdW-DF2 missed our pass mark (0.2 eV and 25%, with differences under 50% off and 85% right in sign). RPBE met it. Trends between faces are barely tested. No measured case had a halogen, a precursor or a large ligand, or was on Mo or a silicide.", "In all 26 whole reactions that were checked against tabulated enthalpies (of metal halides, carbonyls and RuO₄), all four methods put the way from the gaseous precursor to the film too far uphill, by a mean 1.6 to 1.9 eV a molecule (47% to 57% of the mean size). Their spread doesn't show this error, and how it's shared among the steps is unknown.", "That check is of clean faces. Among spectators only two values were checked, water's binding among O on Ru and CO's barrier to burning among O on Rh (with 0.44 of a layer, against the measured 0.5), and the mean absolute error was 0.18 eV (20% of the mean size) in rev-vdW-DF2, 0.33 (37%) in r²SCAN+rVV10, 0.18 (21%) in optB88-vdW and 0.27 (30%) in RPBE. These are too few for a pass.", "A lower arrangement may exist. A fragment that is no step's reactant has seldom had such a start.", "Of 161 random states and tops on covered faces, a search twice as long from another seed found one lower by over 0.1 eV for 29 (18%), by 1.12 eV at most, and only a higher one for 25. It found one for 1 of the 2 that had none.", "In 14 random cases with no spin in the narrower cells, VASP's r²SCAN+rVV10 gave the saddles' heights over their two ends within 0.008 eV of this program's on average (1.0% of their mean size), and 0.04 eV at worst."], "outcome": "On the lowest proposed path DFT couldn't converge this step's saddle, so the barrier is only an estimate, which may be too high or too low. The top is no stationary point: DFT relaxed it with its reacting coordinates held where PET-MAD's path was highest, and with springs on any other bond within the adsorbate that was about to part. ", "in_rev-vdW-DF2": {"apart": {"Mo(CH2CHCH2)Cp(CO)2*": "Mo to 4 Mo; C to 3 Mo (×3); C to 1 Mo; C to 2 Mo; O to 2 Mo (×2)", "O*": "O to 3 Mo"}, "at_the_top": {"bonds_to_the_slab_Å": {"Mo1–Mo(s)": [2.64, 2.66, 3.01, 3.25], "C2–Mo(s)": [2.62], "C20–Mo(s)": [2.25, 2.28, 2.45], "O21–Mo(s)": [2.18], "C22–Mo(s)": [2.08, 2.12, 2.55], "O23–Mo(s)": [2.12, 2.16], "O24–Mo(s)": [2.12, 2.18, 2.23, 2.35]}, "own_bonds_Å": {"Mo1–C2": 2.4, "Mo1–C5": 2.27, "C2–C5": 1.44, "Mo1–C7": 2.41, "C5–C7": 1.39, "C10–C12": 1.46, "C12–C14": 1.36, "C14–C16": 1.46, "C10–C18": 1.47, "C16–C18": 1.4, "Mo1–C20": 2.08, "C20–O21": 1.27, "Mo1–C22": 2.09, "C22–O23": 1.34}, "bader_charge_e": -2.29, "bader_charges_e": {"Mo1": 1.0, "C2": -0.29, "C5": -0.13, "C7": -0.14, "C10": 0.11, "C12": -0.01, "C14": 0.01, "C16": -0.12, "C18": -0.11, "C20": 0.11, "O21": -1.07, "C22": -0.18, "O23": -1.05, "O24": -1.0}, "work_function_eV": {"the_layer_alone": 5.62, "with_it": 5.04}, "wavenumbers_cm-1": "417i 22 69 85 100 111 128 142 158 168 195 215 233 258 285 291 298 316 368 382 384 398 415 432 449 455 501 513 535 555 592 649 660 728 732 748 785 806 859 905 923 937 950 960 997 1001 1023 1050 1059 1100 1122 1197 1231 1253 1269 1311 1334 1365 1378 1403 1492 1510 2962 3046 3047 3049 3066 3125 3134 3136 3147 3161", "to_the_nearest_spectators_Å": ["H3–O(l) 2.34", "O23–O(l) 2.59", "C20–O(l) 2.68"]}}, "notes": ["Some of the clean face's values are from a cell of another width.", "The two faces' tops are bound in unlike ways, so their difference includes a change of path."], "doubts": ["Some of these results are doubtful; see the notes after them."], "notes_on_the_results": {"doubts": ["On PET-MAD 19 of 112 starts of Mo(CH2CHCH2)Cp(CO)2* on the clean face broke up, so it may split as it lands. Its state is only the lowest that stayed whole.", "On the clean face, the new bond has already formed in the minimum before the top. DFT didn't follow the way there, so the barrier may be too low."]}, "run_times": ["a search for a fragment's layers with the learned potential PET-MAD (137 atoms): 3,365 s on 16 vCPUs (AMD EPYC).", "anneals by molecular dynamics, and relaxations with a learned potential, and not DFT (116 atoms): 121 s on one shared H100.", "relaxations with a learned potential, and not DFT (116 atoms): 2 s on one shared H100.", "rev-vdW-DF2 relaxation of a slab in our DFT code, 5 runs (116 atoms): 97 to 348 s each on 16 vCPUs (AMD EPYC, Intel Xeon).", "rev-vdW-DF2 single point on a slab in our DFT code, with a search for lower electronic states, 3 runs (116 atoms): 46 to 705 s each on 16 vCPUs (AMD EPYC).", "a search for a fragment's poses with the learned potential PET-MAD (123 atoms): 1,533 s on 16 vCPUs (AMD EPYC).", "a search for a step's saddles with the learned potential PET-MAD, 2 runs (124 to 140 atoms): 3,878 to 6,196 s each on 16 vCPUs (AMD EPYC).", "a search for a fragment's poses among spectators with the learned potential PET-MAD (139 atoms): 1,862 s on 16 vCPUs (AMD EPYC).", "rev-vdW-DF2 search for a saddle and its ends in our DFT code, with the learned potential PET-MAD choosing the steps (140 atoms): 3,874 s on 16 vCPUs (Intel Xeon).", "r²SCAN+rVV10 single point on a slab in our DFT code, with a search for lower electronic states, 2 runs (116 to 140 atoms): 399 to 494 s each on 16 vCPUs (AMD EPYC).", "optB88-vdW single point on a slab in our DFT code, with a search for lower electronic states, 2 runs (116 to 140 atoms): 96 to 287 s each on 16 vCPUs (AMD EPYC, Intel Xeon).", "RPBE single point on a slab in our DFT code, with a search for lower electronic states, 2 runs (116 to 140 atoms): 95 to 96 s each on 16 vCPUs (AMD EPYC).", "a run of our DFT code that needed more memory (140 atoms): 295 s on 16 vCPUs (AMD EPYC).", "rev-vdW-DF2 single point on a slab in our DFT code, with a search for lower electronic states (140 atoms): 794 s on 32 vCPUs (Intel Xeon).", "rev-vdW-DF2 force constants of an adsorbate by finite differences in our DFT code, 4 runs (140 atoms): 1,287 to 3,651 s each on 16 vCPUs (AMD EPYC, Intel Xeon)."]}